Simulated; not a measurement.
{"formula": "ZrIr", "space_group": "Pm-3m", "property": "relaxed structure and ground state", "method": {"name": "PBE+D3", "program": "dft", "in_general": "The crystal is relaxed with density functional theory in a plane-wave PAW code, using PBE+D3, with spin. That is PBE, a GGA functional, with the D3(BJ) correction for dispersion forces. DFT starts from a learned potential's guess (PET-MAD or PET-OMat) where that lies near the starting structure, and from the starting structure too where the guess goes far. A few collinear magnetic orders are tried wherever a moment survives, and the relaxation keeps the starting symmetry unless such an order lowers it. All this is at 0 K, for perfectly ordered crystals, without zero-point energy, spin–orbit coupling or a Hubbard U."}, "values": {"volume_Å3_per_atom": 17.52, "density_g_per_cm3": 13.43, "formation_energy_eV_per_atom": -0.788, "band_gap_eV": 0.0, "magnetic_order": "none"}, "structure": {"cell": {"a": 3.272}, "sites": [["Zr", "1a", 0, 0, 0], ["Ir", "1b", 0.5, 0.5, 0.5]], "relaxed_in": "PBE+D3", "starting_structure": "a calculated one from the Materials Project", "before_relaxation": {"space_group": "Pm-3m", "cell": {"a": 3.317}, "sites": [["Zr", "1a", 0, 0, 0], ["Ir", "1b", 0.5, 0.5, 0.5]]}}, "notes_on_the_results": {"notes": ["Relaxed ZrIr: space group Pm-3m, 2 atoms in the primitive cell, 17.52 Å³ per atom, 13.43 g/cm³", "Neighbours: Zr has 8 Ir at 2.83 Å and 6 Zr at 3.27 Å. Ir has 8 Zr at 2.83 Å and 6 Ir at 3.27 Å.", "Formation energy: −0.788 eV per atom, from hcp Zr (space group P6_3/mmc) and fcc Ir (space group Fm-3m).", "Magnetism: no moments. No lower state came from starting with parallel or opposed spins.", "Band gap (PBE+D3): none, so it is a metal. The density of states at the Fermi level, averaged over about 0.1 eV, is 0.91 per eV per atom."]}, "run_times": {"this_calculation": ["The learned potential PET-MAD, first guess at the structure, which DFT may not use (2 atoms): 11 s on 4 vCPUs (Intel Xeon).", "PBE+D3 single point, 13 runs: from 5 s (2 atoms, 256 k-points, spin-polarised) to 14 s (4 atoms, 1,024 k-points, spin-polarised, light settings) on 4 vCPUs (AMD EPYC), summing to 94 s.", "PBE+D3 relaxation, 2 runs (2 atoms, 5 steps): 9 s (2,916 k-points) and 16 s (5,488 k-points) on 4 vCPUs (AMD EPYC).", "PBE+D3 single point with band energies (2 atoms, 1,372 k-points, bands at 204 k-points): 4 s on 4 vCPUs (AMD EPYC).", "s-dftd3, D3 dispersion energies at several volumes (2 atoms): 1 s on 4 vCPUs (AMD EPYC).", "Together these used 9.0 vCPU-minutes."]}}